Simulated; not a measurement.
{"series": "Ions by the loss of X from GeBrX2, in the gas", "what_changes": "the ligand X", "about": "These values are gathered from the members' own records, and the series may have further members that aren't given here. A pair of members is compared in the methods that have both. The methods disagree on it if two put it in opposite orders, each by more than any stated margin, and it's otherwise too close to tell if one is within that margin. Signs are counted likewise. A percentage is null where the mean size is within the margin. Agreement between methods doesn't show that they're right.", "quantities": [{"quantity": "the threshold at 0 K of dissociative attachment, with the electron on what is lost, in eV", "methods_and_checks": ["A threshold is the least energy that an electron has to bring for the parts at rest, with no barrier or resonance calculated, and a negative one means that the step gives out energy. Single points in PySCF, in a triple-zeta basis with diffuse functions (quadruple zeta for CCSD(T)), on ωB97X-D3(BJ) structures, with a shared spin–orbit shift and, unless the value is vertical, zero-point energy. A member may never have been made. Each ion has the lowest form that any start reached. Other isomers weren't searched for, and may lie lower. Thresholds of attachment aren't checked against measurements."], "members": [{"member": "e⁻ + GeH2Br → GeHBr + H⁻ (X = H)", "ωB97M-V": 1.1, "PBE0-D3(BJ)": 1.33, "r²SCAN-D4": 1.36, "B2GP-PLYP-D3(BJ)": 1.36, "CCSD(T)": 1.2}, {"member": "e⁻ + GeMe2Br → GeMeBr + CH3⁻ (X = Me)", "ωB97M-V": 1.62, "PBE0-D3(BJ)": 1.85, "r²SCAN-D4": 1.83, "B2GP-PLYP-D3(BJ)": 1.75, "CCSD(T)": 1.65}, {"member": "e⁻ + GeF2Br → GeFBr + F⁻ (X = F)", "ωB97M-V": -0.28, "PBE0-D3(BJ)": -0.13, "r²SCAN-D4": 0.01, "B2GP-PLYP-D3(BJ)": -0.24, "CCSD(T)": -0.22}, {"member": "e⁻ + GeCl2Br → GeClBr + Cl⁻ (X = Cl)", "ωB97M-V": -1.64, "PBE0-D3(BJ)": -1.44, "r²SCAN-D4": -1.4, "B2GP-PLYP-D3(BJ)": -1.54, "CCSD(T)": -1.59}, {"member": "e⁻ + GeBrI2 → GeBrI + I⁻ (X = I)", "ωB97M-V": -2.06, "PBE0-D3(BJ)": -1.83, "r²SCAN-D4": -1.84, "B2GP-PLYP-D3(BJ)": -1.88, "CCSD(T)": -2.03}], "agreement": {"margin": 0.05, "all methods": {"on_each_member's_sign": {"agree": 4, "disagree": 0, "too_close_to_tell": 1}, "on_each_pair's_order": {"agree": 10, "disagree": 0}}, "PBE0-D3(BJ) against ωB97M-V": {"on_each_member's_sign": {"agree": 5, "disagree": 0}, "on_each_pair's_order": {"agree": 10, "disagree": 0}, "mean_difference": 0.208, "mean_absolute_difference_as_percent_of_the_mean_size": 15.5, "mean_absolute_difference_in_changes_between_members_as_percent_of_their_mean_size": 1.9}, "r²SCAN-D4 against ωB97M-V": {"on_each_member's_sign": {"agree": 4, "disagree": 0, "too_close_to_tell": 1}, "on_each_pair's_order": {"agree": 10, "disagree": 0}, "mean_difference": 0.244, "mean_absolute_difference_as_percent_of_the_mean_size": 18.2, "mean_absolute_difference_in_changes_between_members_as_percent_of_their_mean_size": 2.0}, "B2GP-PLYP-D3(BJ) against ωB97M-V": {"on_each_member's_sign": {"agree": 5, "disagree": 0}, "on_each_pair's_order": {"agree": 10, "disagree": 0}, "mean_difference": 0.142, "mean_absolute_difference_as_percent_of_the_mean_size": 10.6, "mean_absolute_difference_in_changes_between_members_as_percent_of_their_mean_size": 5.1}, "CCSD(T) against ωB97M-V": {"on_each_member's_sign": {"agree": 5, "disagree": 0}, "on_each_pair's_order": {"agree": 10, "disagree": 0}, "mean_difference": 0.054, "mean_absolute_difference_as_percent_of_the_mean_size": 4.0, "mean_absolute_difference_in_changes_between_members_as_percent_of_their_mean_size": 1.7}}}, {"quantity": "the threshold at 0 K of dissociative ionisation, in eV", "methods_and_checks": ["A threshold is the least energy that an electron has to bring for the parts at rest, with no barrier or resonance calculated, and a negative one means that the step gives out energy. Single points in PySCF, in a triple-zeta basis with diffuse functions (quadruple zeta for CCSD(T)), on ωB97X-D3(BJ) structures, with a shared spin–orbit shift and, unless the value is vertical, zero-point energy. A member may never have been made. Each ion has the lowest form that any start reached. Other isomers weren't searched for, and may lie lower. The check that follows covers only the members that are marked as within it. On 16 measured thresholds of dissociative ionisation (of halomethanes, three hydrides and three carbonyls), ωB97M-V is off by a mean of 0.25 eV (2.1%), which passes the limit of 3% that was set beforehand, as do its trends."], "members": [{"member": "e⁻ + GeH2Br → GeHBr⁺ + H + 2 e⁻ (X = H)", "ωB97M-V": 11.05, "PBE0-D3(BJ)": 11.02, "r²SCAN-D4": 11.11, "B2GP-PLYP-D3(BJ)": 11.0, "CCSD(T)": 11.17}, {"member": "e⁻ + GeMe2Br → GeMeBr⁺ + CH3 + 2 e⁻ (X = Me)", "ωB97M-V": 10.34, "PBE0-D3(BJ)": 10.31, "r²SCAN-D4": 10.2, "B2GP-PLYP-D3(BJ)": 10.31, "CCSD(T)": 10.43}, {"member": "e⁻ + GeF2Br → GeFBr⁺ + F + 2 e⁻ (X = F)", "ωB97M-V": 13.41, "PBE0-D3(BJ)": 13.36, "r²SCAN-D4": 13.54, "B2GP-PLYP-D3(BJ)": 13.43, "CCSD(T)": 13.52}, {"member": "e⁻ + GeCl2Br → GeClBr⁺ + Cl + 2 e⁻ (X = Cl)", "ωB97M-V": 11.81, "PBE0-D3(BJ)": 11.85, "r²SCAN-D4": 11.91, "B2GP-PLYP-D3(BJ)": 11.78, "CCSD(T)": 11.83}, {"member": "e⁻ + GeBrI2 → GeBrI⁺ + I + 2 e⁻ (X = I)", "ωB97M-V": 10.13, "PBE0-D3(BJ)": 10.29, "r²SCAN-D4": 10.28, "B2GP-PLYP-D3(BJ)": 10.22, "CCSD(T)": 10.16}], "agreement": {"margin": 0.05, "all methods": {"on_each_member's_sign": {"agree": 5, "disagree": 0}, "on_each_pair's_order": {"agree": 9, "disagree": 1}}, "PBE0-D3(BJ) against ωB97M-V": {"on_each_member's_sign": {"agree": 5, "disagree": 0}, "on_each_pair's_order": {"agree": 9, "disagree": 0, "too_close_to_tell": 1}, "mean_difference": 0.018, "mean_absolute_difference_as_percent_of_the_mean_size": 0.5, "mean_absolute_difference_in_changes_between_members_as_percent_of_their_mean_size": 6.1}, "r²SCAN-D4 against ωB97M-V": {"on_each_member's_sign": {"agree": 5, "disagree": 0}, "on_each_pair's_order": {"agree": 9, "disagree": 1}, "mean_difference": 0.06, "mean_absolute_difference_as_percent_of_the_mean_size": 1.0, "mean_absolute_difference_in_changes_between_members_as_percent_of_their_mean_size": 8.1}, "B2GP-PLYP-D3(BJ) against ωB97M-V": {"on_each_member's_sign": {"agree": 5, "disagree": 0}, "on_each_pair's_order": {"agree": 10, "disagree": 0}, "mean_difference": 0.0, "mean_absolute_difference_as_percent_of_the_mean_size": 0.4, "mean_absolute_difference_in_changes_between_members_as_percent_of_their_mean_size": 4.1}, "CCSD(T) against ωB97M-V": {"on_each_member's_sign": {"agree": 5, "disagree": 0}, "on_each_pair's_order": {"agree": 10, "disagree": 0}, "mean_difference": 0.074, "mean_absolute_difference_as_percent_of_the_mean_size": 0.7, "mean_absolute_difference_in_changes_between_members_as_percent_of_their_mean_size": 3.5}}}, {"quantity": "the threshold at 0 K of dissociative attachment, with the electron on what remains, in eV", "methods_and_checks": ["A threshold is the least energy that an electron has to bring for the parts at rest, with no barrier or resonance calculated, and a negative one means that the step gives out energy. Single points in PySCF, in a triple-zeta basis with diffuse functions (quadruple zeta for CCSD(T)), on ωB97X-D3(BJ) structures, with a shared spin–orbit shift and, unless the value is vertical, zero-point energy. A member may never have been made. Each ion has the lowest form that any start reached. Other isomers weren't searched for, and may lie lower. Thresholds of attachment aren't checked against measurements."], "members": [{"member": "e⁻ + GeH2Br → GeHBr⁻ + H (X = H)", "ωB97M-V": 0.5, "PBE0-D3(BJ)": 0.48, "r²SCAN-D4": 0.52, "B2GP-PLYP-D3(BJ)": 0.52, "CCSD(T)": 0.52}, {"member": "e⁻ + GeMe2Br → GeMeBr⁻ + CH3 (X = Me)", "ωB97M-V": 0.59, "PBE0-D3(BJ)": 0.62, "r²SCAN-D4": 0.47, "B2GP-PLYP-D3(BJ)": 0.61, "CCSD(T)": 0.57}, {"member": "e⁻ + GeF2Br → GeFBr⁻ + F (X = F)", "ωB97M-V": 1.84, "PBE0-D3(BJ)": 1.81, "r²SCAN-D4": 1.97, "B2GP-PLYP-D3(BJ)": 1.9, "CCSD(T)": 1.89}, {"member": "e⁻ + GeCl2Br → GeClBr⁻ + Cl (X = Cl)", "ωB97M-V": 0.43, "PBE0-D3(BJ)": 0.51, "r²SCAN-D4": 0.56, "B2GP-PLYP-D3(BJ)": 0.45, "CCSD(T)": 0.39}, {"member": "e⁻ + GeBrI2 → GeBrI⁻ + I (X = I)", "ωB97M-V": -0.9, "PBE0-D3(BJ)": -0.65, "r²SCAN-D4": -0.66, "B2GP-PLYP-D3(BJ)": -0.69, "CCSD(T)": -0.87}], "agreement": {"margin": 0.05, "all methods": {"on_each_member's_sign": {"agree": 5, "disagree": 0}, "on_each_pair's_order": {"agree": 7, "disagree": 1, "too_close_to_tell": 2}}, "PBE0-D3(BJ) against ωB97M-V": {"on_each_member's_sign": {"agree": 5, "disagree": 0}, "on_each_pair's_order": {"agree": 9, "disagree": 0, "too_close_to_tell": 1}, "mean_difference": 0.062, "mean_absolute_difference_as_percent_of_the_mean_size": 9.6, "mean_absolute_difference_in_changes_between_members_as_percent_of_their_mean_size": 11.7}, "r²SCAN-D4 against ωB97M-V": {"on_each_member's_sign": {"agree": 5, "disagree": 0}, "on_each_pair's_order": {"agree": 7, "disagree": 1, "too_close_to_tell": 2}, "mean_difference": 0.08, "mean_absolute_difference_as_percent_of_the_mean_size": 15.0, "mean_absolute_difference_in_changes_between_members_as_percent_of_their_mean_size": 14.7}, "B2GP-PLYP-D3(BJ) against ωB97M-V": {"on_each_member's_sign": {"agree": 5, "disagree": 0}, "on_each_pair's_order": {"agree": 10, "disagree": 0}, "mean_difference": 0.066, "mean_absolute_difference_as_percent_of_the_mean_size": 7.7, "mean_absolute_difference_in_changes_between_members_as_percent_of_their_mean_size": 7.4}, "CCSD(T) against ωB97M-V": {"on_each_member's_sign": {"agree": 5, "disagree": 0}, "on_each_pair's_order": {"agree": 9, "disagree": 0, "too_close_to_tell": 1}, "mean_difference": 0.008, "mean_absolute_difference_as_percent_of_the_mean_size": 3.8, "mean_absolute_difference_in_changes_between_members_as_percent_of_their_mean_size": 4.1}}}]}